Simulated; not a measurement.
{"series": "Sc on Zn in InGaZnO₄", "what_changes": "the dopant's concentration, and with it the shape of its ordered array", "about": "These values are gathered from the members' own records, and the series may have further members that aren't given here. A pair of members is compared in the methods that have both. The methods disagree on it if two put it in opposite orders, each by more than any stated margin, and it's otherwise too close to tell if one is within that margin. Signs are counted likewise. A percentage is null where the mean size is within the margin. Agreement between methods doesn't show that they're right.", "quantities": [{"quantity": "free electrons for each dopant, with holes negative", "methods_and_checks": ["Plane-wave PAW calculations in VASP 6.6.1 (our patched build) of ordered supercells with the undoped lattice, on r²SCAN's structures (with rVV10 in a layered host), with no spin–orbit coupling. Our own script unfolds their bands onto the host's."], "members": [{"member": "6.25% of the Zn sites (7.7×10²⁰ cm⁻³)", "r²SCAN": 1.0, "TASK": 1.0, "LAK": 1.0}, {"member": "11.1% of the Zn sites (1.4×10²¹ cm⁻³)", "HSE06": 1.0, "r²SCAN": 1.0, "TASK": 1.0, "LAK": 1.0}, {"member": "25% of the Zn sites (3.1×10²¹ cm⁻³)", "note": "In HSE06, r²SCAN, TASK and LAK a band edge isn't well defined.", "HSE06": 1.0, "r²SCAN": 1.0, "TASK": 1.0, "LAK": 1.0}], "agreement": {"margin": 0.15, "all methods": {"on_each_member's_sign": {"agree": 3, "disagree": 0}, "on_each_pair's_order": {"agree": 0, "disagree": 0, "too_close_to_tell": 3}}, "TASK against r²SCAN": {"on_each_member's_sign": {"agree": 3, "disagree": 0}, "on_each_pair's_order": {"agree": 0, "disagree": 0, "too_close_to_tell": 3}, "mean_difference": 0.0, "mean_absolute_difference_as_percent_of_the_mean_size": 0.0, "mean_absolute_difference_in_changes_between_members_as_percent_of_their_mean_size": null}, "LAK against r²SCAN": {"on_each_member's_sign": {"agree": 3, "disagree": 0}, "on_each_pair's_order": {"agree": 0, "disagree": 0, "too_close_to_tell": 3}, "mean_difference": 0.0, "mean_absolute_difference_as_percent_of_the_mean_size": 0.0, "mean_absolute_difference_in_changes_between_members_as_percent_of_their_mean_size": null}, "HSE06 against r²SCAN": {"on_each_member's_sign": {"agree": 2, "disagree": 0}, "on_each_pair's_order": {"agree": 0, "disagree": 0, "too_close_to_tell": 1}, "mean_difference": 0.0, "mean_absolute_difference_as_percent_of_the_mean_size": 0.0, "mean_absolute_difference_in_changes_between_members_as_percent_of_their_mean_size": null}}}, {"quantity": "the change in the gap between the host's band edges, at the undoped lattice, in eV", "methods_and_checks": ["Plane-wave PAW calculations in VASP 6.6.1 (our patched build) of ordered supercells with the undoped lattice, on r²SCAN's structures (with rVV10 in a layered host), with no spin–orbit coupling. Our own script unfolds their bands onto the host's. None of these functionals has the carriers' dynamical screening, which narrows a real doped crystal's gap, and only the hybrid has part of their exchange. The gap's narrowing by carriers missed our check: for Si in β-Ga₂O₃ and Zn in GaAs, HSE06 gave only about 12% of that inferred from measurements, and the meta-GGAs about 5%. For 11 isovalent dopants in tetrahedral hosts and In₂O₃, HSE06's change of gap, with the lattice free, always had the measured sign, and a median error of 0.02 eV, or 18% (15 to 34% in the meta-GGAs). It missed our check on the differences between one host's dopants. The array's shape matters. For 147 dopants in two shapes of cell, scaled to one concentration, r²SCAN's change of gap differed by a median of 0.012 eV (28% of it), and for one in ten by over 0.04 eV, or more than its own size. The edges are the host's own, at 0.33 of the way from Γ to Z and at Γ, and each is the mean of any states that the dopant splits, at one k-point of the cell. Its own states, a split-off one or another valley may lie further into the gap."], "members": [{"member": "6.25% of the Zn sites (7.7×10²⁰ cm⁻³)", "r²SCAN": 0.078, "TASK": 0.054, "LAK": 0.084}, {"member": "11.1% of the Zn sites (1.4×10²¹ cm⁻³)", "HSE06": 0.029, "r²SCAN": 0.179, "TASK": 0.154, "LAK": 0.191}, {"member": "25% of the Zn sites (3.1×10²¹ cm⁻³)", "note": "In HSE06, r²SCAN, TASK and LAK a band edge isn't well defined."}], "agreement": {"margin": 0.01, "all methods": {"on_each_member's_sign": {"agree": 2, "disagree": 0}, "on_each_pair's_order": {"agree": 1, "disagree": 0}}, "TASK against r²SCAN": {"on_each_member's_sign": {"agree": 2, "disagree": 0}, "on_each_pair's_order": {"agree": 1, "disagree": 0}, "mean_difference": -0.0245, "mean_absolute_difference_as_percent_of_the_mean_size": 19.1, "mean_absolute_difference_in_changes_between_members_as_percent_of_their_mean_size": 1.0}, "LAK against r²SCAN": {"on_each_member's_sign": {"agree": 2, "disagree": 0}, "on_each_pair's_order": {"agree": 1, "disagree": 0}, "mean_difference": 0.009, "mean_absolute_difference_as_percent_of_the_mean_size": 7.0, "mean_absolute_difference_in_changes_between_members_as_percent_of_their_mean_size": 5.9}}}, {"quantity": "the change in the gap once the lattice is free, in eV", "methods_and_checks": ["Plane-wave PAW calculations in VASP 6.6.1 (our patched build) of ordered supercells with the undoped lattice, on r²SCAN's structures (with rVV10 in a layered host), with no spin–orbit coupling. Our own script unfolds their bands onto the host's. None of these functionals has the carriers' dynamical screening, which narrows a real doped crystal's gap, and only the hybrid has part of their exchange. The gap's narrowing by carriers missed our check: for Si in β-Ga₂O₃ and Zn in GaAs, HSE06 gave only about 12% of that inferred from measurements, and the meta-GGAs about 5%. For 11 isovalent dopants in tetrahedral hosts and In₂O₃, HSE06's change of gap, with the lattice free, always had the measured sign, and a median error of 0.02 eV, or 18% (15 to 34% in the meta-GGAs). It missed our check on the differences between one host's dopants. The array's shape matters. For 147 dopants in two shapes of cell, scaled to one concentration, r²SCAN's change of gap differed by a median of 0.012 eV (28% of it), and for one in ten by over 0.04 eV, or more than its own size. The edges are the host's own, at 0.33 of the way from Γ to Z and at Γ, and each is the mean of any states that the dopant splits, at one k-point of the cell. Its own states, a split-off one or another valley may lie further into the gap. To that is added the undoped host's change of gap, in r²SCAN, under the strain that would free the doped cell."], "members": [{"member": "6.25% of the Zn sites (7.7×10²⁰ cm⁻³)", "r²SCAN": 0.053, "TASK": 0.029, "LAK": 0.059}, {"member": "11.1% of the Zn sites (1.4×10²¹ cm⁻³)", "HSE06": -0.016, "r²SCAN": 0.135, "TASK": 0.109, "LAK": 0.147}, {"member": "25% of the Zn sites (3.1×10²¹ cm⁻³)", "note": "In HSE06, r²SCAN, TASK and LAK a band edge isn't well defined."}], "agreement": {"margin": 0.01, "all methods": {"on_each_member's_sign": {"agree": 1, "disagree": 1}, "on_each_pair's_order": {"agree": 1, "disagree": 0}}, "TASK against r²SCAN": {"on_each_member's_sign": {"agree": 2, "disagree": 0}, "on_each_pair's_order": {"agree": 1, "disagree": 0}, "mean_difference": -0.025, "mean_absolute_difference_as_percent_of_the_mean_size": 26.6, "mean_absolute_difference_in_changes_between_members_as_percent_of_their_mean_size": 2.4}, "LAK against r²SCAN": {"on_each_member's_sign": {"agree": 2, "disagree": 0}, "on_each_pair's_order": {"agree": 1, "disagree": 0}, "mean_difference": 0.009, "mean_absolute_difference_as_percent_of_the_mean_size": 9.6, "mean_absolute_difference_in_changes_between_members_as_percent_of_their_mean_size": 7.3}}}, {"quantity": "the Fermi level's depth into the conduction band, in eV", "methods_and_checks": ["Plane-wave PAW calculations in VASP 6.6.1 (our patched build) of ordered supercells with the undoped lattice, on r²SCAN's structures (with rVV10 in a layered host), with no spin–orbit coupling. Our own script unfolds their bands onto the host's. The rise of the absorption edge, or of the Fermi level over the valence edge, missed our check: for 10 donors in oxides and GaN, HSE06's was always above the measured one, by a median of 0.24 eV, or 82%, and the meta-GGAs' by 0.23 to 0.29 eV. It had the right order in 39 of the 41 pairs of one lab's samples that differ by over 0.05 eV. Between two shapes of cell, for 120 donors and acceptors in r²SCAN, the dopant's effect on the Fermi level differed by a median of 0.006 eV (2% of its depth), and for one in ten by over 0.04 eV (9%). Its effect on the mass differed by under 4% of the mass for nine in ten."], "members": [{"member": "6.25% of the Zn sites (7.7×10²⁰ cm⁻³)", "r²SCAN": 0.981, "TASK": 0.904, "LAK": 0.953}, {"member": "11.1% of the Zn sites (1.4×10²¹ cm⁻³)", "HSE06": 1.342, "r²SCAN": 1.306, "TASK": 1.226, "LAK": 1.278}, {"member": "25% of the Zn sites (3.1×10²¹ cm⁻³)", "note": "In HSE06, r²SCAN, TASK and LAK a band edge isn't well defined.", "HSE06": 2.052, "r²SCAN": 1.921, "TASK": 1.862, "LAK": 1.893}], "agreement": {"margin": 0.03, "all methods": {"on_each_member's_sign": {"agree": 3, "disagree": 0}, "on_each_pair's_order": {"agree": 3, "disagree": 0}}, "TASK against r²SCAN": {"on_each_member's_sign": {"agree": 3, "disagree": 0}, "on_each_pair's_order": {"agree": 3, "disagree": 0}, "mean_difference": -0.072, "mean_absolute_difference_as_percent_of_the_mean_size": 5.1, "mean_absolute_difference_in_changes_between_members_as_percent_of_their_mean_size": 2.2}, "LAK against r²SCAN": {"on_each_member's_sign": {"agree": 3, "disagree": 0}, "on_each_pair's_order": {"agree": 3, "disagree": 0}, "mean_difference": -0.028, "mean_absolute_difference_as_percent_of_the_mean_size": 2.0, "mean_absolute_difference_in_changes_between_members_as_percent_of_their_mean_size": 0.0}, "HSE06 against r²SCAN": {"on_each_member's_sign": {"agree": 2, "disagree": 0}, "on_each_pair's_order": {"agree": 1, "disagree": 0}, "mean_difference": 0.0835, "mean_absolute_difference_as_percent_of_the_mean_size": 5.2, "mean_absolute_difference_in_changes_between_members_as_percent_of_their_mean_size": 15.4}}}, {"quantity": "the electrons' optical mass, in free electron masses", "methods_and_checks": ["Plane-wave PAW calculations in VASP 6.6.1 (our patched build) of ordered supercells with the undoped lattice, on r²SCAN's structures (with rVV10 in a layered host), with no spin–orbit coupling. Our own script unfolds their bands onto the host's. The masses missed our check against measured plasma energies: for 10 pairs of host and dopant, HSE06's median error was 32%, and the meta-GGAs' 19 to 34%. In HSE06, Mo in In₂O₃ got no mass, and counts as a miss. P in Ge was within 1%, Sn in In₂O₃ about 10% too light, C in GaAs 45% too heavy, and Nb in SrTiO₃ 65% too light. Two labs' masses for Al in ZnO themselves differ by a factor of 1.8. Between two shapes of cell, for 120 donors and acceptors in r²SCAN, the dopant's effect on the Fermi level differed by a median of 0.006 eV (2% of its depth), and for one in ten by over 0.04 eV (9%). Its effect on the mass differed by under 4% of the mass for nine in ten."], "members": [{"member": "6.25% of the Zn sites (7.7×10²⁰ cm⁻³)", "r²SCAN": 0.395, "TASK": 0.406, "LAK": 0.399}, {"member": "11.1% of the Zn sites (1.4×10²¹ cm⁻³)", "HSE06": 0.447, "r²SCAN": 0.469, "TASK": 0.478, "LAK": 0.469}, {"member": "25% of the Zn sites (3.1×10²¹ cm⁻³)", "note": "In HSE06, r²SCAN, TASK and LAK a band edge isn't well defined.", "HSE06": 0.61, "r²SCAN": 0.656, "TASK": 0.651, "LAK": 0.644}], "agreement": {"margin": 0.05, "all methods": {"on_each_member's_sign": {"agree": 3, "disagree": 0}, "on_each_pair's_order": {"agree": 3, "disagree": 0}}, "TASK against r²SCAN": {"on_each_member's_sign": {"agree": 3, "disagree": 0}, "on_each_pair's_order": {"agree": 3, "disagree": 0}, "mean_difference": 0.005, "mean_absolute_difference_as_percent_of_the_mean_size": 1.6, "mean_absolute_difference_in_changes_between_members_as_percent_of_their_mean_size": 6.1}, "LAK against r²SCAN": {"on_each_member's_sign": {"agree": 3, "disagree": 0}, "on_each_pair's_order": {"agree": 3, "disagree": 0}, "mean_difference": -0.00267, "mean_absolute_difference_as_percent_of_the_mean_size": 1.1, "mean_absolute_difference_in_changes_between_members_as_percent_of_their_mean_size": 6.1}, "HSE06 against r²SCAN": {"on_each_member's_sign": {"agree": 2, "disagree": 0}, "on_each_pair's_order": {"agree": 1, "disagree": 0}, "mean_difference": -0.034, "mean_absolute_difference_as_percent_of_the_mean_size": 6.0, "mean_absolute_difference_in_changes_between_members_as_percent_of_their_mean_size": 12.8}}}, {"quantity": "the electrons' optical mass over that of the undoped host's rigid bands with as many, less one, in %", "methods_and_checks": ["Plane-wave PAW calculations in VASP 6.6.1 (our patched build) of ordered supercells with the undoped lattice, on r²SCAN's structures (with rVV10 in a layered host), with no spin–orbit coupling. Our own script unfolds their bands onto the host's. Between two shapes of cell, for 120 donors and acceptors in r²SCAN, the dopant's effect on the Fermi level differed by a median of 0.006 eV (2% of its depth), and for one in ten by over 0.04 eV (9%). Its effect on the mass differed by under 4% of the mass for nine in ten."], "members": [{"member": "6.25% of the Zn sites (7.7×10²⁰ cm⁻³)", "r²SCAN": 1.0, "TASK": 1.0, "LAK": 1.0}, {"member": "11.1% of the Zn sites (1.4×10²¹ cm⁻³)", "HSE06": -1.0, "r²SCAN": 1.0, "TASK": 1.0, "LAK": 1.0}, {"member": "25% of the Zn sites (3.1×10²¹ cm⁻³)", "note": "In HSE06, r²SCAN, TASK and LAK a band edge isn't well defined.", "HSE06": -4.0, "r²SCAN": 0.0, "TASK": 0.0, "LAK": 0.0}], "agreement": {"margin": 8.0, "all methods": {"on_each_member's_sign": {"agree": 0, "disagree": 0, "too_close_to_tell": 3}, "on_each_pair's_order": {"agree": 0, "disagree": 0, "too_close_to_tell": 3}}, "TASK against r²SCAN": {"on_each_member's_sign": {"agree": 0, "disagree": 0, "too_close_to_tell": 3}, "on_each_pair's_order": {"agree": 0, "disagree": 0, "too_close_to_tell": 3}, "mean_difference": 0.0, "mean_absolute_difference_as_percent_of_the_mean_size": null, "mean_absolute_difference_in_changes_between_members_as_percent_of_their_mean_size": null}, "LAK against r²SCAN": {"on_each_member's_sign": {"agree": 0, "disagree": 0, "too_close_to_tell": 3}, "on_each_pair's_order": {"agree": 0, "disagree": 0, "too_close_to_tell": 3}, "mean_difference": 0.0, "mean_absolute_difference_as_percent_of_the_mean_size": null, "mean_absolute_difference_in_changes_between_members_as_percent_of_their_mean_size": null}, "HSE06 against r²SCAN": {"on_each_member's_sign": {"agree": 0, "disagree": 0, "too_close_to_tell": 2}, "on_each_pair's_order": {"agree": 0, "disagree": 0, "too_close_to_tell": 1}, "mean_difference": -3.0, "mean_absolute_difference_as_percent_of_the_mean_size": null, "mean_absolute_difference_in_changes_between_members_as_percent_of_their_mean_size": null}}}, {"quantity": "the rise of the vertical absorption edge with electrons, at the undoped lattice, in eV", "methods_and_checks": ["Plane-wave PAW calculations in VASP 6.6.1 (our patched build) of ordered supercells with the undoped lattice, on r²SCAN's structures (with rVV10 in a layered host), with no spin–orbit coupling. Our own script unfolds their bands onto the host's. None of these functionals has the carriers' dynamical screening, which narrows a real doped crystal's gap, and only the hybrid has part of their exchange. The rise of the absorption edge, or of the Fermi level over the valence edge, missed our check: for 10 donors in oxides and GaN, HSE06's was always above the measured one, by a median of 0.24 eV, or 82%, and the meta-GGAs' by 0.23 to 0.29 eV. It had the right order in 39 of the 41 pairs of one lab's samples that differ by over 0.05 eV."], "members": [{"member": "6.25% of the Zn sites (7.7×10²⁰ cm⁻³)", "r²SCAN": 1.061, "TASK": 0.961, "LAK": 1.039}, {"member": "11.1% of the Zn sites (1.4×10²¹ cm⁻³)", "HSE06": 1.38, "r²SCAN": 1.494, "TASK": 1.391, "LAK": 1.477}, {"member": "25% of the Zn sites (3.1×10²¹ cm⁻³)", "note": "In HSE06, r²SCAN, TASK and LAK a band edge isn't well defined."}], "agreement": {"margin": 0.03, "all methods": {"on_each_member's_sign": {"agree": 2, "disagree": 0}, "on_each_pair's_order": {"agree": 1, "disagree": 0}}, "TASK against r²SCAN": {"on_each_member's_sign": {"agree": 2, "disagree": 0}, "on_each_pair's_order": {"agree": 1, "disagree": 0}, "mean_difference": -0.101, "mean_absolute_difference_as_percent_of_the_mean_size": 7.9, "mean_absolute_difference_in_changes_between_members_as_percent_of_their_mean_size": 0.7}, "LAK against r²SCAN": {"on_each_member's_sign": {"agree": 2, "disagree": 0}, "on_each_pair's_order": {"agree": 1, "disagree": 0}, "mean_difference": -0.0195, "mean_absolute_difference_as_percent_of_the_mean_size": 1.5, "mean_absolute_difference_in_changes_between_members_as_percent_of_their_mean_size": 1.2}}}, {"quantity": "the lattice's mean linear strain over the dopants' density, in Å³", "methods_and_checks": ["r²SCAN in VASP 6.6.1 (our patched build): the stress of an ordered supercell, relaxed at the undoped lattice, over the host's stiffness. Against measured lattices, for 17 dopants in Si, Ge, diamond, GaAs, GaSb and two oxides, the median error in the strain over the dopants' density was 0.25 Å³, or 9%, with every sign right, which passed our check. In those oxides, Nb's in SrTiO₃ was 1% too large, and Sn's in In₂O₃ 37% too small. It has no layered host."], "members": [{"member": "6.25% of the Zn sites (7.7×10²⁰ cm⁻³)", "r²SCAN": 2.72}, {"member": "11.1% of the Zn sites (1.4×10²¹ cm⁻³)", "r²SCAN": 2.74}, {"member": "25% of the Zn sites (3.1×10²¹ cm⁻³)", "note": "In HSE06, r²SCAN, TASK and LAK a band edge isn't well defined.", "r²SCAN": 2.79}]}]}